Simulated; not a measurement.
{"material": "amorphous Si₀.₆Al₀.₄O₁.₈ on InAs", "family": "amorphous insulators on silicon, germanium and other cubic channels", "design": {"channel": "InAs", "host": "Si", "guest": "Al", "share": 0.4, "nitrogen": 0}, "what": "one periodic stack of amorphous Si₀.₆Al₀.₄O₁.₈ and InAs(001), with two interfaces", "formula": "Al26In48As40O129Si39", "method": "A stack is periodic, with two abrupt interfaces on InAs(001), and has no native oxide, interlayer, hydrogen or fixed charge. Both of the channel's faces end in In. The insulator has just enough extra anions to take the electrons of the faces' cut bonds. The insulator was melted and quenched between the faces by the learned potential PET-MAD, with every mass set to 25 u, under restraints that keep the channel whole, its back bonds free of anions, the anions apart and the film unpolarised. Then r²SCAN relaxed it for up to about eight steps at one k-point, with the channel's inner planes held, and lined up the two sides by the potentials at their atoms. The insulator's edges are medians over 6 cells of the glass alone, which PET-MAD quenched and r²SCAN relaxed. They are from PBE0 with 1/ε∞ of exact exchange, in one snapshot of PET-MAD's zero-point and 300 K vibrations. The channel's edges are HSE06's at r²SCAN's lattice, with the valence edge raised as spin–orbit coupling raises r²SCAN's. The code is our DFT code, but for the channel's lattice and spin–orbit shift and the glass's ε∞, which are VASP's.", "check_against_measurements": {"summary": "This method failed its check, against internal photoemission from one group on 12 channels and photoemission from seven groups on silicon. Between channels, a change in the insulator's conduction edge over the channel's valence edge was 0.68 eV off (root mean square), where 0.5 was allowed and predicting no change gives 0.70. A change of insulator was 0.69 eV off for electrons, against 0.64, and 0.87 for holes, against 0.92. Without silica, both were about twice as far off as predicting no change. Against internal photoemission, the conduction edges of insulators other than silica lay 0.5 eV too low on silicon, on average, and 0.5 eV too high on germanium. Barriers for holes were 0.7 eV too high on average, and Al₂O₃'s and HfO₂'s on silicon 0.9 to 2.3 eV too high. Nine of the alloy channels weren't compared, SiGe among them. The channel's gap, which the barrier for electrons subtracts, is unchecked, as are the density, the permittivity and the bonds.", "properties": {}}, "caveats": ["The potential feels no long-range field, and it sets where the ions near the interface end up, and so the interface's dipole. Melting eight pairs again in r²SCAN moved their mean barriers by up to 0.7 eV, and the standard errors leave that out.", "A stack has a gap if r²SCAN gives it over 0.3 eV at its one k-point. The others are averaged in, and the mean is unsound if they are the majority.", "By our own rule, a cell is partly crystallised if its cations' strongest Bragg peak is over half a perfect crystal's. Glassy ones have 0.15 to 0.4 of it, and some lie between.", "The hybrid's gaps of these glasses can miss those of real films by about 2 eV either way. Silica's is 9.9 eV against a measured 8.9 (Afanas'ev and Stesmans, 2000)."], "this_stack": {"electron_barrier_ev": 4.94, "hole_barrier_ev": 3.529, "r2scan_gap_at_one_k_point_ev": 1.175}, "mean_of_all_stacks": {"electron_barrier_ev": 5.133, "hole_barrier_ev": 3.338, "percent_with_a_gap": 90.0}, "partly_crystallised": false, "strongest_bragg_peak_of_the_cations": 0.149, "mean_atom_of_the_channel_faces": {"bonds_to_insulator_anions": 2.625, "bonds_to_insulator_cations": 0.562, "bonds_along_the_face": 0.0, "share_with_under_four_bonds": 0.0}, "largest_force_left_ev_angstrom": 0.081, "quench_ps": 13.8, "structure_from_learned_potential": {"lattice_angstrom": [[12.219, 0.0, 0.0], [0.0, 12.219, 0.0], [0.0, 0.0, 34.581]], "sites_fractional": [["In", 0.9903, 0.0385, 0.4421], ["In", 0.2, 0.2752, 0.4374], ["In", 0.9875, 0.5676, 0.469], ["In", 0.2492, 0.7384, 0.4234], ["In", 0.5132, 0.0389, 0.4385], ["In", 0.7317, 0.2456, 0.4208], ["In", 0.4862, 0.5487, 0.4588], ["In", 0.7314, 0.7378, 0.433], ["As", 0.0991, 0.4092, 0.3942], ["As", 0.3611, 0.1426, 0.3987], ["As", 0.1206, 0.8923, 0.3966], ["As", 0.3905, 0.6136, 0.39], ["As", 0.603, 0.4008, 0.402], ["As", 0.8756, 0.1249, 0.3855], ["As", 0.6151, 0.8848, 0.3969], ["As", 0.8846, 0.6219, 0.4028], ["In", 0.0112, 0.2606, 0.3505], ["In", 0.2552, 0.0051, 0.3528], ["In", 0.0037, 0.7537, 0.3543], ["In", 0.2485, 0.4944, 0.3511], ["In", 0.4974, 0.2564, 0.3545], ["In", 0.7445, 0.9931, 0.3499], ["In", 0.503, 0.7542, 0.3505], ["In", 0.7495, 0.4982, 0.3554], ["As", 0.125, 0.125, 0.3092], ["As", 0.375, 0.375, 0.3092], ["As", 0.125, 0.625, 0.3092], ["As", 0.375, 0.875, 0.3092], ["As", 0.625, 0.125, 0.3092], ["As", 0.875, 0.375, 0.3092], ["As", 0.625, 0.625, 0.3092], ["As", 0.875, 0.875, 0.3092], ["In", 0.0, 0.0, 0.265], ["In", 0.25, 0.25, 0.265], ["In", 0.0, 0.5, 0.265], ["In", 0.25, 0.75, 0.265], ["In", 0.5, 0.0, 0.265], ["In", 0.75, 0.25, 0.265], ["In", 0.5, 0.5, 0.265], ["In", 0.75, 0.75, 0.265], ["As", 0.125, 0.375, 0.2208], ["As", 0.375, 0.125, 0.2208], ["As", 0.125, 0.875, 0.2208], ["As", 0.375, 0.625, 0.2208], ["As", 0.625, 0.375, 0.2208], ["As", 0.875, 0.125, 0.2208], ["As", 0.625, 0.875, 0.2208], ["As", 0.875, 0.625, 0.2208], ["In", 0.0, 0.25, 0.1767], ["In", 0.25, 0.0, 0.1767], ["In", 0.0, 0.75, 0.1767], ["In", 0.25, 0.5, 0.1767], ["In", 0.5, 0.25, 0.1767], ["In", 0.75, 0.0, 0.1767], ["In", 0.5, 0.75, 0.1767], ["In", 0.75, 0.5, 0.1767], ["As", 0.125, 0.125, 0.1325], ["As", 0.375, 0.375, 0.1325], ["As", 0.125, 0.625, 0.1325], ["As", 0.375, 0.875, 0.1325], ["As", 0.625, 0.125, 0.1325], ["As", 0.875, 0.375, 0.1325], ["As", 0.625, 0.625, 0.1325], ["As", 0.875, 0.875, 0.1325], ["In", 0.0054, 0.0015, 0.088], ["In", 0.2513, 0.2454, 0.0888], ["In", 0.0015, 0.4912, 0.0882], ["In", 0.2553, 0.7472, 0.0896], ["In", 0.5002, 0.9945, 0.0881], ["In", 0.753, 0.253, 0.0883], ["In", 0.504, 0.4974, 0.0874], ["In", 0.7463, 0.749, 0.09], ["As", 0.1262, 0.363, 0.0424], ["As", 0.3692, 0.115, 0.0434], ["As", 0.1449, 0.8828, 0.0463], ["As", 0.3774, 0.6273, 0.0423], ["As", 0.6444, 0.3895, 0.0445], ["As", 0.8882, 0.1334, 0.044], ["As", 0.6192, 0.8618, 0.0449], ["As", 0.8614, 0.6114, 0.0488], ["In", 0.0342, 0.2193, 0.9934], ["In", 0.2739, 0.9791, 0.992], ["In", 0.9963, 0.7529, 0.0207], ["In", 0.2232, 0.5235, 0.0056], ["In", 0.5263, 0.2359, 0.0172], ["In", 0.7469, 0.0034, 0.0118], ["In", 0.5074, 0.738, 0.9931], ["In", 0.7638, 0.5227, 0.9872], ["Si", 0.2779, 0.01, 0.735], ["O", 0.6667, 0.7214, 0.7147], ["O", 0.2571, 0.405, 0.6239], ["O", 0.6142, 0.6575, 0.47], ["O", 0.4555, 0.6425, 0.8547], ["O", 0.2008, 0.9485, 0.7037], ["O", 0.6046, 0.8204, 0.9384], ["O", 0.0048, 0.6283, 0.5235], ["O", 0.9709, 0.2581, 0.8634], ["O", 0.8838, 0.8593, 0.9955], ["O", 0.1108, 0.7434, 0.5781], ["O", 0.4208, 0.0242, 0.4918], ["O", 0.4359, 0.8536, 0.8966], ["O", 0.8735, 0.3271, 0.9291], ["O", 0.8271, 0.884, 0.8326], ["O", 0.5887, 0.4683, 0.8348], ["O", 0.0197, 0.9111, 0.7919], ["O", 0.0849, 0.6262, 0.9954], ["Si", 0.5019, 0.9645, 0.5255], ["Al", 0.136, 0.7081, 0.8808], ["O", 0.6941, 0.2209, 0.9162], ["Si", 0.8823, 0.6454, 0.7726], ["O", 0.8969, 0.1106, 0.8116], ["Al", 0.1533, 0.8181, 0.7], ["Al", 0.2901, 0.0998, 0.5002], ["O", 0.8142, 0.6734, 0.6563], ["O", 0.6349, 0.1209, 0.9944], ["O", 0.9735, 0.4045, 0.4782], ["O", 0.4338, 0.2836, 0.6428], ["O", 0.6772, 0.2922, 0.7136], ["O", 0.9254, 0.0971, 0.5862], ["O", 0.9644, 0.2317, 0.528], ["O", 0.1475, 0.6326, 0.4568], ["Al", 0.6229, 0.173, 0.5634], ["O", 0.2449, 0.454, 0.4781], ["O", 0.8734, 0.4693, 0.6373], ["Si", 0.058, 0.7969, 0.81], ["Al", 0.8742, 0.8888, 0.5048], ["O", 0.7527, 0.382, 0.8695], ["O", 0.6618, 0.5568, 0.6196], ["Si", 0.3891, 0.4016, 0.6282], ["Al", 0.8212, 0.249, 0.6987], ["Si", 0.1568, 0.4092, 0.5931], ["O", 0.1406, 0.7768, 0.6533], ["Si", 0.6753, 0.5888, 0.5732], ["O", 0.6211, 0.9599, 0.713], ["O", 0.252, 0.3374, 0.7805], ["Si", 0.9985, 0.4349, 0.7809], ["O", 0.0437, 0.9254, 0.6096], ["O", 0.106, 0.1526, 0.8164], ["Al", 0.0421, 0.5703, 0.9508], ["O", 0.176, 0.0321, 0.475], ["Si", 0.733, 0.3921, 0.7441], ["Si", 0.9821, 0.2056, 0.8198], ["Si", 0.9543, 0.2782, 0.4841], ["O", 0.6213, 0.2468, 0.8341], ["O", 0.4364, 0.4324, 0.5111], ["O", 0.4253, 0.4891, 0.6599], ["Si", 0.3895, 0.5162, 0.7044], ["Si", 0.8664, 0.9012, 0.9514], ["O", 0.2715, 0.9412, 0.774], ["Si", 0.5076, 0.9104, 0.9325], ["Al", 0.2266, 0.201, 0.7899], ["O", 0.8931, 0.577, 0.9476], ["O", 0.9843, 0.9331, 0.9333], ["O", 0.2027, 0.9261, 0.9378], ["O", 0.6445, 0.7846, 0.8515], ["O", 0.2905, 0.2403, 0.4884], ["O", 0.7608, 0.1668, 0.5425], ["Si", 0.505, 0.9798, 0.6916], ["O", 0.8052, 0.8693, 0.6899], ["Al", 0.6407, 0.7529, 0.5088], ["O", 0.2612, 0.8865, 0.6027], ["O", 0.2775, 0.0646, 0.5471], ["O", 0.318, 0.3287, 0.9485], ["O", 0.7648, 0.1045, 0.7038], ["O", 0.1046, 0.5307, 0.5863], ["Si", 0.7746, 0.7669, 0.8342], ["O", 0.014, 0.455, 0.8921], ["O", 0.1908, 0.768, 0.8053], ["O", 0.408, 0.4065, 0.7311], ["O", 0.2478, 0.1326, 0.746], ["O", 0.4638, 0.6138, 0.7199], ["Si", 0.7967, 0.5734, 0.6264], ["O", 0.5459, 0.0307, 0.9227], ["O", 0.8183, 0.794, 0.9268], ["Al", 0.2934, 0.9123, 0.8956], ["O", 0.56, 0.2837, 0.5425], ["O", 0.6714, 0.5043, 0.7368], ["O", 0.0109, 0.8884, 0.4813], ["O", 0.4057, 0.0834, 0.6193], ["O", 0.4456, 0.426, 0.5862], ["Al", 0.1935, 0.0813, 0.8562], ["O", 0.2148, 0.8569, 0.5166], ["O", 0.3963, 0.4855, 0.8017], ["Al", 0.4006, 0.9441, 0.6149], ["Al", 0.4039, 0.1398, 0.8656], ["O", 0.1125, 0.0791, 0.973], ["Si", 0.9237, 0.3496, 0.6257], ["Si", 0.5206, 0.4067, 0.5482], ["O", 0.889, 0.5151, 0.7811], ["O", 0.5886, 0.0521, 0.5399], ["O", 0.6046, 0.1736, 0.6125], ["O", 0.042, 0.6816, 0.9183], ["Al", 0.5924, 0.6224, 0.7391], ["Si", 0.9768, 0.9793, 0.5739], ["Si", 0.5557, 0.5547, 0.937], ["Si", 0.4949, 0.5493, 0.8213], ["Si", 0.3764, 0.3737, 0.7752], ["O", 0.807, 0.9601, 0.7582], ["O", 0.4042, 0.9922, 0.72], ["O", 0.2186, 0.6109, 0.5313], ["O", 0.1251, 0.7154, 0.73], ["Al", 0.6129, 0.1406, 0.9445], ["O", 0.0667, 0.4748, 0.7438], ["O", 0.0517, 0.346, 0.6124], ["O", 0.635, 0.6146, 0.9064], ["Si", 0.5425, 0.181, 0.8042], ["O", 0.5316, 0.1169, 0.6804], ["Si", 0.2802, 0.865, 0.8104], ["Si", 0.9814, 0.3265, 0.9027], ["O", 0.4373, 0.2638, 0.8869], ["O", 0.5088, 0.2439, 0.9569], ["Si", 0.7868, 0.7357, 0.6973], ["O", 0.6466, 0.131, 0.4587], ["Al", 0.1979, 0.3626, 0.9266], ["O", 0.1818, 0.5815, 0.8669], ["Al", 0.148, 0.5788, 0.7288], ["Al", 0.2977, 0.368, 0.5144], ["Al", 0.8902, 0.9728, 0.7991], ["O", 0.4787, 0.9056, 0.6545], ["O", 0.5986, 0.133, 0.7659], ["O", 0.1603, 0.4856, 0.9499], ["O", 0.0716, 0.4647, 0.8186], ["O", 0.8102, 0.5982, 0.5792], ["O", 0.1975, 0.3686, 0.8762], ["O", 0.4569, 0.2757, 0.7884], ["O", 0.8136, 0.6859, 0.8695], ["O", 0.3226, 0.0551, 0.8949], ["O", 0.8858, 0.9024, 0.5542], ["O", 0.2932, 0.1614, 0.8329], ["O", 0.8747, 0.6823, 0.7277], ["O", 0.445, 0.645, 0.9385], ["O", 0.3521, 0.6503, 0.4744], ["O", 0.4292, 0.913, 0.5623], ["O", 0.5486, 0.647, 0.7922], ["Si", 0.1026, 0.628, 0.5546], ["Al", 0.6861, 0.7463, 0.9041], ["Al", 0.5191, 0.7558, 0.8266], ["O", 0.2622, 0.5467, 0.7044], ["Al", 0.3934, 0.7058, 0.8969], ["O", 0.8272, 0.2422, 0.4728], ["O", 0.7796, 0.9982, 0.9524], ["Al", 0.9002, 0.6809, 0.9101], ["O", 0.7749, 0.7926, 0.4904], ["Si", 0.2416, 0.5852, 0.4867], ["Si", 0.1193, 0.9397, 0.5035], ["O", 0.8445, 0.0167, 0.4826], ["O", 0.6295, 0.6995, 0.5544], ["O", 0.7744, 0.6973, 0.7945], ["O", 0.8986, 0.26, 0.6582], ["O", 0.8535, 0.3623, 0.7275], ["O", 0.7286, 0.3644, 0.7896], ["O", 0.068, 0.0024, 0.5405], ["O", 0.6239, 0.4901, 0.5466], ["Si", 0.4372, 0.3211, 0.928], ["Si", 0.0939, 0.0077, 0.933], ["O", 0.4262, 0.8934, 0.9707], ["O", 0.0975, 0.0723, 0.8931], ["O", 0.9903, 0.6951, 0.7919], ["O", 0.8537, 0.3072, 0.5879], ["O", 0.263, 0.7626, 0.8938], ["O", 0.4883, 0.445, 0.9254], ["O", 0.4047, 0.8283, 0.8164], ["O", 0.4922, 0.087, 0.8308], ["Al", 0.628, 0.1582, 0.7192], ["Al", 0.755, 0.1238, 0.4924], ["Si", 0.4922, 0.1685, 0.6364], ["Si", 0.7567, 0.9684, 0.7167], ["Si", 0.8808, 0.2016, 0.5625], ["Al", 0.2824, 0.9266, 0.5535], ["O", 0.9759, 0.3042, 0.7877], ["O", 0.6014, 0.5903, 0.9807], ["O", 0.2097, 0.3627, 0.5533], ["O", 0.5587, 0.8679, 0.5019], ["O", 0.6939, 0.4305, 0.9436], ["Si", 0.1358, 0.8298, 0.6121], ["O", 0.2335, 0.9366, 0.8474], ["Si", 0.7457, 0.3397, 0.9145], ["O", 0.0394, 0.2049, 0.4575], ["Si", 0.6743, 0.3656, 0.8322], ["Si", 0.122, 0.4677, 0.8609], ["O", 0.0735, 0.284, 0.9351], ["O", 0.0424, 0.7876, 0.8562]]}, "structure_after_r2scan": {"lattice_angstrom": [[12.219, 0.0, 0.0], [0.0, 12.219, 0.0], [0.0, 0.0, 34.581]], "sites_fractional": [["In", 0.9963, 0.0432, 0.4447], ["In", 0.1981, 0.2873, 0.4408], ["In", 0.9822, 0.5733, 0.4719], ["In", 0.2496, 0.7397, 0.4266], ["In", 0.5124, 0.0442, 0.4405], ["In", 0.734, 0.247, 0.4217], ["In", 0.4836, 0.5515, 0.4613], ["In", 0.7258, 0.7422, 0.4353], ["As", 0.0945, 0.4122, 0.3949], ["As", 0.3598, 0.1481, 0.4004], ["As", 0.1216, 0.8934, 0.3987], ["As", 0.3886, 0.6129, 0.3918], ["As", 0.6033, 0.4002, 0.4033], ["As", 0.8778, 0.1244, 0.3876], ["As", 0.6111, 0.8879, 0.3982], ["As", 0.8801, 0.6266, 0.4051], ["In", 0.0112, 0.2606, 0.3513], ["In", 0.2565, 0.0064, 0.354], ["In", 0.0038, 0.7546, 0.3556], ["In", 0.2464, 0.4933, 0.3518], ["In", 0.4983, 0.2567, 0.355], ["In", 0.7451, 0.9935, 0.3512], ["In", 0.5018, 0.7536, 0.3516], ["In", 0.7491, 0.4988, 0.3563], ["As", 0.125, 0.125, 0.3092], ["As", 0.375, 0.375, 0.3092], ["As", 0.125, 0.625, 0.3092], ["As", 0.375, 0.875, 0.3092], ["As", 0.625, 0.125, 0.3092], ["As", 0.875, 0.375, 0.3092], ["As", 0.625, 0.625, 0.3092], ["As", 0.875, 0.875, 0.3092], ["In", 0.0, 0.0, 0.265], ["In", 0.25, 0.25, 0.265], ["In", 0.0, 0.5, 0.265], ["In", 0.25, 0.75, 0.265], ["In", 0.5, 0.0, 0.265], ["In", 0.75, 0.25, 0.265], ["In", 0.5, 0.5, 0.265], ["In", 0.75, 0.75, 0.265], ["As", 0.125, 0.375, 0.2208], ["As", 0.375, 0.125, 0.2208], ["As", 0.125, 0.875, 0.2208], ["As", 0.375, 0.625, 0.2208], ["As", 0.625, 0.375, 0.2208], ["As", 0.875, 0.125, 0.2208], ["As", 0.625, 0.875, 0.2208], ["As", 0.875, 0.625, 0.2208], ["In", 0.0, 0.25, 0.1767], ["In", 0.25, 0.0, 0.1767], ["In", 0.0, 0.75, 0.1767], ["In", 0.25, 0.5, 0.1767], ["In", 0.5, 0.25, 0.1767], ["In", 0.75, 0.0, 0.1767], ["In", 0.5, 0.75, 0.1767], ["In", 0.75, 0.5, 0.1767], ["As", 0.125, 0.125, 0.1325], ["As", 0.375, 0.375, 0.1325], ["As", 0.125, 0.625, 0.1325], ["As", 0.375, 0.875, 0.1325], ["As", 0.625, 0.125, 0.1325], ["As", 0.875, 0.375, 0.1325], ["As", 0.625, 0.625, 0.1325], ["As", 0.875, 0.875, 0.1325], ["In", 0.0035, 0.0042, 0.0875], ["In", 0.2489, 0.247, 0.0877], ["In", 0.0016, 0.4909, 0.0877], ["In", 0.2551, 0.7472, 0.0892], ["In", 0.4976, 0.9968, 0.0876], ["In", 0.7531, 0.2526, 0.088], ["In", 0.5035, 0.4977, 0.0877], ["In", 0.7467, 0.7489, 0.0902], ["As", 0.1206, 0.3611, 0.0405], ["As", 0.3659, 0.116, 0.0424], ["As", 0.1446, 0.8853, 0.0469], ["As", 0.3769, 0.6255, 0.0425], ["As", 0.6437, 0.3905, 0.045], ["As", 0.8897, 0.1374, 0.0428], ["As", 0.6191, 0.8627, 0.0458], ["As", 0.8596, 0.6098, 0.0489], ["In", 0.0282, 0.2216, 0.9878], ["In", 0.2692, 0.9786, 0.9914], ["In", 0.9968, 0.7528, 0.0228], ["In", 0.2239, 0.521, 0.0057], ["In", 0.5255, 0.2367, 0.0174], ["In", 0.7482, 0.0034, 0.0133], ["In", 0.5075, 0.7388, 0.9953], ["In", 0.7606, 0.5174, 0.988], ["Si", 0.2797, 0.0003, 0.7364], ["O", 0.6695, 0.7165, 0.7187], ["O", 0.2569, 0.4122, 0.6261], ["O", 0.6127, 0.6584, 0.4729], ["O", 0.4605, 0.6314, 0.8574], ["O", 0.1899, 0.9227, 0.7163], ["O", 0.5999, 0.8164, 0.94], ["O", 0.9997, 0.6327, 0.5267], ["O", 0.9759, 0.2446, 0.8624], ["O", 0.8828, 0.8573, 0.9973], ["O", 0.1109, 0.7433, 0.5808], ["O", 0.4171, 0.0231, 0.493], ["O", 0.4317, 0.8512, 0.8985], ["O", 0.8875, 0.3089, 0.9293], ["O", 0.8292, 0.8742, 0.8346], ["O", 0.5897, 0.4551, 0.8393], ["O", 0.0117, 0.9069, 0.788], ["O", 0.0901, 0.6312, 0.9964], ["Si", 0.4971, 0.9632, 0.5269], ["Al", 0.1309, 0.7093, 0.8802], ["O", 0.7031, 0.2062, 0.918], ["Si", 0.8898, 0.6407, 0.774], ["O", 0.8932, 0.1001, 0.8122], ["Al", 0.147, 0.7963, 0.7044], ["Al", 0.2857, 0.0999, 0.5017], ["O", 0.8141, 0.667, 0.6594], ["O", 0.6327, 0.1184, 0.9963], ["O", 0.9763, 0.4096, 0.4829], ["O", 0.4223, 0.2766, 0.645], ["O", 0.6768, 0.283, 0.7168], ["O", 0.9251, 0.0947, 0.5879], ["O", 0.9625, 0.2309, 0.5299], ["O", 0.1439, 0.6333, 0.4594], ["Al", 0.6202, 0.1728, 0.564], ["O", 0.2429, 0.4526, 0.4803], ["O", 0.8712, 0.4629, 0.6411], ["Si", 0.0619, 0.8, 0.8077], ["Al", 0.8734, 0.8897, 0.5066], ["O", 0.759, 0.3711, 0.8723], ["O", 0.6613, 0.5532, 0.6224], ["Si", 0.3883, 0.3979, 0.6302], ["Al", 0.82, 0.2397, 0.7009], ["Si", 0.1546, 0.4109, 0.5959], ["O", 0.1414, 0.7757, 0.6561], ["Si", 0.6764, 0.5858, 0.576], ["O", 0.6145, 0.9559, 0.7141], ["O", 0.2595, 0.3274, 0.7789], ["Si", 0.9985, 0.4195, 0.778], ["O", 0.0388, 0.9224, 0.6129], ["O", 0.1059, 0.1407, 0.8148], ["Al", 0.0447, 0.5755, 0.9526], ["O", 0.169, 0.0316, 0.4777], ["Si", 0.7336, 0.384, 0.7462], ["Si", 0.9817, 0.1926, 0.8188], ["Si", 0.9548, 0.2828, 0.4866], ["O", 0.6324, 0.2342, 0.8357], ["O", 0.433, 0.434, 0.5142], ["O", 0.4344, 0.4806, 0.6621], ["Si", 0.4003, 0.5039, 0.7069], ["Si", 0.8632, 0.8952, 0.9528], ["O", 0.3185, 0.9511, 0.7771], ["Si", 0.5033, 0.9073, 0.9343], ["Al", 0.2272, 0.1929, 0.789], ["O", 0.8964, 0.5701, 0.9501], ["O", 0.9801, 0.9259, 0.9338], ["O", 0.1989, 0.9211, 0.938], ["O", 0.6462, 0.7757, 0.853], ["O", 0.2878, 0.2412, 0.491], ["O", 0.7594, 0.1651, 0.544], ["Si", 0.5044, 0.9757, 0.6887], ["O", 0.8025, 0.8648, 0.6913], ["Al", 0.6405, 0.7529, 0.5118], ["O", 0.258, 0.8878, 0.6049], ["O", 0.2754, 0.0646, 0.5486], ["O", 0.3218, 0.3371, 0.9491], ["O", 0.7633, 0.0965, 0.7062], ["O", 0.0992, 0.5313, 0.5893], ["Si", 0.7775, 0.7569, 0.8357], ["O", 0.0137, 0.4456, 0.8871], ["O", 0.1932, 0.7825, 0.7968], ["O", 0.427, 0.3965, 0.734], ["O", 0.2423, 0.1223, 0.7454], ["O", 0.4677, 0.6064, 0.7225], ["Si", 0.7961, 0.5673, 0.6294], ["O", 0.5413, 0.0275, 0.9252], ["O", 0.814, 0.7854, 0.9297], ["Al", 0.2905, 0.9094, 0.8956], ["O", 0.5602, 0.2832, 0.542], ["O", 0.675, 0.4968, 0.7375], ["O", 0.0088, 0.8834, 0.4835], ["O", 0.4058, 0.0772, 0.6207], ["O", 0.4469, 0.4189, 0.5886], ["Al", 0.1918, 0.0755, 0.8556], ["O", 0.2149, 0.8548, 0.5177], ["O", 0.3987, 0.476, 0.8041], ["Al", 0.4014, 0.9385, 0.615], ["Al", 0.3998, 0.1385, 0.8667], ["O", 0.105, 0.076, 0.9716], ["Si", 0.9232, 0.3444, 0.6287], ["Si", 0.5201, 0.405, 0.5499], ["O", 0.8977, 0.5096, 0.78], ["O", 0.5807, 0.0511, 0.543], ["O", 0.5998, 0.1798, 0.6131], ["O", 0.0373, 0.6809, 0.9176], ["Al", 0.5967, 0.614, 0.7414], ["Si", 0.9743, 0.9753, 0.5764], ["Si", 0.547, 0.5593, 0.9384], ["Si", 0.4986, 0.5367, 0.8241], ["Si", 0.3842, 0.3643, 0.7771], ["O", 0.792, 0.9485, 0.761], ["O", 0.3913, 0.9876, 0.7106], ["O", 0.2129, 0.6068, 0.5337], ["O", 0.1178, 0.6822, 0.7284], ["Al", 0.6132, 0.1352, 0.9459], ["O", 0.0652, 0.445, 0.7391], ["O", 0.052, 0.3455, 0.6161], ["O", 0.6389, 0.6105, 0.9107], ["Si", 0.5469, 0.1716, 0.8072], ["O", 0.5338, 0.1133, 0.6803], ["Si", 0.2899, 0.8652, 0.8096], ["Si", 0.9896, 0.3183, 0.8999], ["O", 0.4358, 0.2626, 0.8877], ["O", 0.5104, 0.2418, 0.9571], ["Si", 0.788, 0.7314, 0.6998], ["O", 0.6495, 0.1318, 0.4603], ["Al", 0.2043, 0.3699, 0.9245], ["O", 0.1681, 0.5863, 0.8614], ["Al", 0.1489, 0.5485, 0.7265], ["Al", 0.2957, 0.3682, 0.5174], ["Al", 0.8832, 0.9634, 0.7994], ["O", 0.4901, 0.8987, 0.6515], ["O", 0.5955, 0.1223, 0.7678], ["O", 0.1593, 0.4886, 0.9493], ["O", 0.0804, 0.4494, 0.8137], ["O", 0.8114, 0.592, 0.5824], ["O", 0.2079, 0.3793, 0.8746], ["O", 0.4633, 0.2693, 0.7931], ["O", 0.815, 0.6777, 0.8714], ["O", 0.3178, 0.0532, 0.8959], ["O", 0.8825, 0.9007, 0.5563], ["O", 0.2911, 0.1589, 0.8334], ["O", 0.8795, 0.6843, 0.73], ["O", 0.4381, 0.6439, 0.9387], ["O", 0.3477, 0.6499, 0.4773], ["O", 0.4236, 0.9096, 0.5631], ["O", 0.5542, 0.6331, 0.7947], ["Si", 0.0985, 0.6282, 0.5573], ["Al", 0.6836, 0.7438, 0.9058], ["Al", 0.5232, 0.7426, 0.8277], ["O", 0.2715, 0.5233, 0.7077], ["Al", 0.39, 0.7043, 0.8962], ["O", 0.8281, 0.2477, 0.4743], ["O", 0.7756, 0.9916, 0.9537], ["Al", 0.8948, 0.6715, 0.9127], ["O", 0.7726, 0.7949, 0.4923], ["Si", 0.2372, 0.5841, 0.489], ["Si", 0.1161, 0.9346, 0.5054], ["O", 0.8497, 0.0201, 0.4848], ["O", 0.633, 0.6977, 0.5574], ["O", 0.7793, 0.6857, 0.7965], ["O", 0.898, 0.2532, 0.6607], ["O", 0.8538, 0.3521, 0.7299], ["O", 0.7317, 0.3636, 0.7923], ["O", 0.0689, 0.9939, 0.5438], ["O", 0.6232, 0.4885, 0.5494], ["Si", 0.4403, 0.3212, 0.9285], ["Si", 0.0891, 0.0011, 0.9322], ["O", 0.423, 0.8914, 0.9727], ["O", 0.0939, 0.062, 0.8917], ["O", 0.9952, 0.6905, 0.7951], ["O", 0.8537, 0.3034, 0.5906], ["O", 0.2592, 0.7582, 0.8943], ["O", 0.4973, 0.4425, 0.9264], ["O", 0.4042, 0.8097, 0.8211], ["O", 0.4933, 0.0818, 0.8348], ["Al", 0.6252, 0.1493, 0.7212], ["Al", 0.7594, 0.1274, 0.4932], ["Si", 0.4887, 0.1664, 0.6372], ["Si", 0.7507, 0.9609, 0.7184], ["Si", 0.8794, 0.199, 0.5643], ["Al", 0.2769, 0.927, 0.5552], ["O", 0.9721, 0.2912, 0.7874], ["O", 0.5948, 0.5845, 0.9825], ["O", 0.2069, 0.364, 0.5562], ["O", 0.5572, 0.8666, 0.5044], ["O", 0.709, 0.4077, 0.9484], ["Si", 0.1342, 0.8295, 0.615], ["O", 0.2388, 0.9334, 0.8466], ["Si", 0.757, 0.3239, 0.9169], ["O", 0.0407, 0.2117, 0.4599], ["Si", 0.6794, 0.3559, 0.8351], ["Si", 0.1216, 0.4661, 0.8568], ["O", 0.0869, 0.2823, 0.9315], ["O", 0.056, 0.8011, 0.8542]]}, "definitions": "The barrier for holes is the channel's valence edge less the insulator's, and that for electrons is the insulator's conduction edge less the channel's. By our own rule, the glass's valence edge passes over one filled level for every 20 anions, which in oxides usually puts it 0.2 to 0.7 eV under the highest, and with nitrogen can put it further. Its conduction edge passes over up to as many empty levels that are spread over fewer than ten atoms.", "run_times": ["r²SCAN and HSE06 on the channel's crystal in our DFT code (8 atoms): 52 s on 16 vCPUs (AMD EPYC).", "melt, quench and vibrations of the glass with PET-MAD, 6 runs (112 atoms): 2,626 to 3,510 s each on 4 vCPUs (AMD EPYC).", "r²SCAN relaxation of the glass in our DFT code, 6 runs (112 atoms): 91 to 248 s each on 16 vCPUs (AMD EPYC, Intel Xeon).", "levels of the glass in our DFT code, once with HSE06 and twice with dielectric-dependent PBE0, 6 runs (112 atoms): 170 to 353 s each on 16 vCPUs (AMD EPYC, Intel Xeon).", "melt and quench of the insulator on the channel with PET-MAD, 10 runs (282 atoms): 1,444 to 2,206 s each on 16 vCPUs (AMD EPYC).", "r²SCAN relaxation of the stack in our DFT code, 10 runs (282 atoms): 277 to 1,041 s each on 16 vCPUs (AMD EPYC, Intel Xeon)."]}